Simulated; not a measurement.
{"formula": "CsCdAuS2", "space_group": "Cmme", "property": "the gap and the moments in a hybrid functional", "method": {"name": "a hybrid functional, starting from the crystal as relaxed in r²SCAN+rVV10", "program": "dft", "settings": {"hybrid": "B3LYP"}, "run_in": "B3LYP", "as_run": ["The DFT code calculated the crystal as relaxed in r²SCAN+rVV10, with no atom moved, in B3LYP, which has 20% exact exchange at every range, with parameters fitted to molecules."], "in_general": "Bands and any moments are made self-consistent in the hybrid from the ground state's magnetic order, with atoms held and without spin–orbit coupling. The less a crystal screens, the more exact exchange it needs. In our tests against 125 nonmagnetic solids' measured gaps, HSE06 was mostly nearer where PBE0 gave under 5 eV, which averaged 0.5 too wide. PBE0 was nearer above. Beyond 6.5 eV both fell short. The DFT code gives the levels and the moments, and our own scripts find the band edges among them."}, "notes": ["The DFT code calculated the crystal as relaxed in r²SCAN+rVV10, with no atom moved, in B3LYP, which has 20% exact exchange at every range, with parameters fitted to molecules."], "structure": {"cell": {"a": 6.532, "b": 13.949, "c": 6.056}, "sites": [["Cs", "4g", 0, 0.25, 0.2713], ["Cd", "4a", 0.25, 0, 0], ["Au", "4d", 0, 0, 0.5], ["S", "8m", 0, 0.1103, 0.7869]], "relaxed_in": "r²SCAN+rVV10", "starting_structure": "a measured one from the Crystallography Open Database"}, "values": {"band_gap_by_B3LYP_in_eV": 3.5}, "notes_on_the_results": {"notes": ["Band gap (B3LYP): 3.50 eV, indirect, from the zone-boundary point k = (0, 0, 0.5) to a point near k = (0, 0, 0.11). The least direct gap is 3.73 eV, at a point near k = (0, 0, 0.13). r²SCAN+rVV10's own gap is 2.53 eV, and its least direct gap is 2.74 eV. Here k is in the reciprocal axes of the conventional cell."]}, "run_times": {"this_calculation": ["B3LYP single point with band energies (10 atoms, 36 k-points, bands at 5 k-points): 18 s on 16 vCPUs (AMD EPYC)."]}}